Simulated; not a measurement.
{"formula": "Eu(OH)I", "space_group": "C2/m", "property": "magnetic ordering temperature, exchange couplings and magnons", "method": {"name": "r²SCAN+U (U = 5.4 eV on Eu) linear response, with a classical Monte Carlo", "program": "The DFT code and UppASD 6.0.2", "known_error": "It gave 0.5 to 2.9 times the measured one, and came within a quarter for none."}, "notes": ["The spins are turned slightly, with all the electrons free to relax, and the energy is mapped on E = −Σ J e·e over pairs of unit vectors, so a positive J favours parallel spins.", "The Curie–Weiss temperature is much rougher than an ordering temperature, and can have the wrong sign where couplings compete.", "A coupling's neighbours are the number of such pairs that an atom of its first site has, on average.", "With the same couplings, quantum spins S would have mean-field and Curie–Weiss temperatures (S + 1)/S times as large as these classical ones.", "The model leaves out the spins' dipolar energy, which matters where they order at a few kelvin.", "With a U the couplings and magnons may still be too strong. Classical spins order too low, which can hide that in the temperature.", "The values leave out spin–orbit coupling.", "The remaining notes are on the crystal's structure and ground state.", "r²SCAN can make the volume of a compound of divalent Eu 5% too small.", "r²SCAN puts europium's filled 4f states too high, so the real gap may be much wider than r²SCAN's.", "With spin–orbit coupling a gap in r²SCAN is usually too narrow, so it needn't be nearer the real one than the gap without.", "r²SCAN can choose the wrong magnetic order, or give one to a crystal that really has none."], "caution": "The crystal's structure or ground state is in some doubt; see the notes after the results.", "structure": {"cell": {"a": 12.005, "b": 4.341, "c": 7.47, "beta": 108.24}, "sites": [["Eu", "4i", 0.2005, 0, 0.2788], ["O", "4i", 0.3407, 0, 0.5995], ["H", "4i", 0.4229, 0, 0.6096], ["I", "4i", 0.1006, 0, 0.8045]], "relaxed_in": "r²SCAN", "starting_structure": "a calculated one, made by putting other elements into a structure from the Materials Project or the Crystallography Open Database and relaxing it with the learned potential PET-OMat"}, "values": {"curie_temperature_K": 2.7, "mean_field_temperature_K": 3.9, "curie_weiss_temperature_K": 3.9, "model_keeps_the_order": true, "magnon_bandwidth_meV": 0.52, "spin_wave_stiffness_meV_Å2": 0.99, "exchange_stiffness_pJ_per_m": 0.03, "mean_spins_with_what_they_induce_μB": {"Eu": 7.0}, "chief_couplings": [{"pair": "Eu–Eu", "distance_Å": 3.82, "neighbours": 2, "J_meV": 0.3}, {"pair": "Eu–Eu", "distance_Å": 4.34, "neighbours": 2, "J_meV": 0.02}, {"pair": "Eu–Eu", "distance_Å": 5.16, "neighbours": 2, "J_meV": 0.02}, {"pair": "Eu–Eu", "distance_Å": 5.29, "neighbours": 1, "J_meV": 0.07}, {"pair": "Eu–Eu", "distance_Å": 6.38, "neighbours": 4, "J_meV": 0.04}, {"pair": "Eu–Eu", "distance_Å": 7.47, "neighbours": 2, "J_meV": 0.03}]}, "ground_state": {"method": "r²SCAN", "program": "dft", "energy_above_hull_meV_per_atom": 0, "magnetic_order": "ferromagnetic"}, "notes_on_the_results": {"notes": ["Europium's couplings are weak, so they can be sensitive to the PAW data, to the U, and to the orbitals on which that acts, which here are orthogonalised pseudo-atomic ones.", "In this calculation it is an insulator.", "All of one atom's couplings add up to: Eu +1.00 meV. The model fades them out between 7 and 14 Å, and each sum is of the faded ones, though the chief couplings are given whole.", "In the model this order is stable against every small turn, so no spiral, canting or other order lies lower.", "The magnons are from linear spin-wave theory without anisotropy. Their stiffness is the geometric mean of three principal values that run from 0.72 to 1.2 meV Å².", "The response is on a k-mesh of 108 points, with a smearing of 0.05 eV.", "The remaining notes are on the crystal's structure and ground state.", "Going by its formulas, the lowest mixture of competing phases holds more trivalent Eu than the crystal does. r²SCAN binds that ion too weakly, and so puts the crystal too low against that mixture."]}, "run_times": {"this_property": ["r²SCAN+U single point (8 atoms, 100 k-points, spin-polarised, light settings): 18 s on 4 vCPUs (Intel Xeon).", "r²SCAN+U single point with exchange couplings (8 atoms, 108 k-points, spin-polarised): 5.7 min on 4 vCPUs (Intel Xeon).", "UppASD, classical Heisenberg Monte Carlo temperature scan with the model's ground state and spin waves (2 spins and 123 couplings per cell, supercells of some thousands of spins): 80 s on 2 vCPUs (AMD EPYC).", "Together these used 27 vCPU-minutes."]}}